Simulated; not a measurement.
{"material": "amorphous Nb₀.₉Hf₀.₁O₂.₁N₀.₂₃ on Si", "family": "amorphous insulators on silicon, germanium and other cubic channels", "design": {"channel": "Si", "host": "Nb", "guest": "Hf", "share": 0.1, "nitrogen": 0.1}, "what": "one periodic stack of amorphous Nb₀.₉Hf₀.₁O₂.₁N₀.₂₃ and Si(001), with two interfaces", "formula": "Hf3Nb29N9O81Si88", "method": "A stack is periodic, with two abrupt interfaces on Si(001), and has no native oxide, interlayer, hydrogen or fixed charge. The insulator has just enough extra anions to take the electrons of the faces' cut bonds. The insulator was melted and quenched between the faces by the learned potential PET-MAD, with every mass set to 25 u, under restraints that keep the channel whole, its back bonds free of anions, the anions apart and the film unpolarised. Then r²SCAN relaxed it for up to about eight steps at one k-point, with the channel's inner planes held, and lined up the two sides by the potentials at their atoms. The insulator's edges are medians over 6 cells of the glass alone, which PET-MAD quenched and r²SCAN relaxed. They are from PBE0 with 1/ε∞ of exact exchange, in one snapshot of PET-MAD's zero-point and 300 K vibrations. The channel's edges are HSE06's at r²SCAN's lattice, with the valence edge raised as spin–orbit coupling raises r²SCAN's. The code is our DFT code, but for the channel's lattice and spin–orbit shift and the glass's ε∞, which are VASP's.", "check_against_measurements": {"summary": "This method failed its check, against internal photoemission from one group on 12 channels and photoemission from seven groups on silicon. Between channels, a change in the insulator's conduction edge over the channel's valence edge was 0.68 eV off (root mean square), where 0.5 was allowed and predicting no change gives 0.70. A change of insulator was 0.69 eV off for electrons, against 0.64, and 0.87 for holes, against 0.92. Without silica, both were about twice as far off as predicting no change. Against internal photoemission, the conduction edges of insulators other than silica lay 0.5 eV too low on silicon, on average, and 0.5 eV too high on germanium. Barriers for holes were 0.7 eV too high on average, and Al₂O₃'s and HfO₂'s on silicon 0.9 to 2.3 eV too high. Nine of the alloy channels weren't compared, SiGe among them. The channel's gap, which the barrier for electrons subtracts, is unchecked, as are the density, the permittivity and the bonds.", "properties": {}}, "caveats": ["The potential feels no long-range field, and it sets where the ions near the interface end up, and so the interface's dipole. Melting eight pairs again in r²SCAN moved their mean barriers by up to 0.7 eV, and the standard errors leave that out.", "A stack has a gap if r²SCAN gives it over 0.3 eV at its one k-point. The others are averaged in, and the mean is unsound if they are the majority.", "By our own rule, a cell is partly crystallised if its cations' strongest Bragg peak is over half a perfect crystal's. Glassy ones have 0.15 to 0.4 of it, and some lie between.", "The hybrid's gaps of these glasses can miss those of real films by about 2 eV either way. Silica's is 9.9 eV against a measured 8.9 (Afanas'ev and Stesmans, 2000)."], "this_stack": {"electron_barrier_ev": null, "hole_barrier_ev": null, "r2scan_gap_at_one_k_point_ev": 0.008}, "mean_of_all_stacks": {"electron_barrier_ev": null, "hole_barrier_ev": null, "percent_with_a_gap": 10.0}, "partly_crystallised": false, "strongest_bragg_peak_of_the_cations": 0.359, "mean_atom_of_the_channel_faces": {"bonds_to_insulator_anions": 2.125, "bonds_to_insulator_cations": 0.0, "bonds_along_the_face": 0.0, "share_with_under_four_bonds": 0.0}, "largest_force_left_ev_angstrom": 0.188, "quench_ps": 14.1, "structure_from_learned_potential": {"lattice_angstrom": [[10.88, 0.0, 0.0], [0.0, 10.88, 0.0], [0.0, 0.0, 32.531]], "sites_fractional": [["Si", 0.0215, 0.0173, 0.4194], ["Si", 0.2227, 0.2271, 0.4134], ["Si", 0.0289, 0.5267, 0.4176], ["Si", 0.24, 0.7232, 0.4163], ["Si", 0.5194, 0.0193, 0.4174], ["Si", 0.7386, 0.2134, 0.4132], ["Si", 0.5896, 0.5011, 0.4418], ["Si", 0.7266, 0.7377, 0.4227], ["Si", 0.1234, 0.3783, 0.3747], ["Si", 0.3736, 0.1223, 0.3759], ["Si", 0.1277, 0.871, 0.3778], ["Si", 0.3805, 0.6147, 0.3762], ["Si", 0.6294, 0.3782, 0.3812], ["Si", 0.8803, 0.1114, 0.3733], ["Si", 0.6227, 0.8718, 0.3772], ["Si", 0.8731, 0.6298, 0.3798], ["Si", 0.998, 0.2501, 0.334], ["Si", 0.2496, 0.9963, 0.3345], ["Si", 0.9976, 0.7513, 0.3357], ["Si", 0.2525, 0.5006, 0.3339], ["Si", 0.4998, 0.255, 0.3366], ["Si", 0.747, 0.9934, 0.3338], ["Si", 0.4968, 0.7473, 0.3353], ["Si", 0.7522, 0.5011, 0.3366], ["Si", 0.125, 0.125, 0.2926], ["Si", 0.375, 0.375, 0.2926], ["Si", 0.125, 0.625, 0.2926], ["Si", 0.375, 0.875, 0.2926], ["Si", 0.625, 0.125, 0.2926], ["Si", 0.875, 0.375, 0.2926], ["Si", 0.625, 0.625, 0.2926], ["Si", 0.875, 0.875, 0.2926], ["Si", 0.0, 0.0, 0.2508], ["Si", 0.25, 0.25, 0.2508], ["Si", 0.0, 0.5, 0.2508], ["Si", 0.25, 0.75, 0.2508], ["Si", 0.5, 0.0, 0.2508], ["Si", 0.75, 0.25, 0.2508], ["Si", 0.5, 0.5, 0.2508], ["Si", 0.75, 0.75, 0.2508], ["Si", 0.125, 0.375, 0.209], ["Si", 0.375, 0.125, 0.209], ["Si", 0.125, 0.875, 0.209], ["Si", 0.375, 0.625, 0.209], ["Si", 0.625, 0.375, 0.209], ["Si", 0.875, 0.125, 0.209], ["Si", 0.625, 0.875, 0.209], ["Si", 0.875, 0.625, 0.209], ["Si", 0.0, 0.25, 0.1672], ["Si", 0.25, 0.0, 0.1672], ["Si", 0.0, 0.75, 0.1672], ["Si", 0.25, 0.5, 0.1672], ["Si", 0.5, 0.25, 0.1672], ["Si", 0.75, 0.0, 0.1672], ["Si", 0.5, 0.75, 0.1672], ["Si", 0.75, 0.5, 0.1672], ["Si", 0.125, 0.125, 0.1254], ["Si", 0.375, 0.375, 0.1254], ["Si", 0.125, 0.625, 0.1254], ["Si", 0.375, 0.875, 0.1254], ["Si", 0.625, 0.125, 0.1254], ["Si", 0.875, 0.375, 0.1254], ["Si", 0.625, 0.625, 0.1254], ["Si", 0.875, 0.875, 0.1254], ["Si", 0.9952, 0.004, 0.0824], ["Si", 0.2416, 0.259, 0.0853], ["Si", 0.9981, 0.5011, 0.0831], ["Si", 0.2478, 0.7504, 0.0813], ["Si", 0.4945, 0.0071, 0.0838], ["Si", 0.7445, 0.2515, 0.0809], ["Si", 0.4921, 0.5034, 0.0821], ["Si", 0.7468, 0.7542, 0.0863], ["Si", 0.1227, 0.3803, 0.0398], ["Si", 0.3634, 0.1356, 0.0451], ["Si", 0.1193, 0.8765, 0.0407], ["Si", 0.3675, 0.626, 0.0364], ["Si", 0.6074, 0.3704, 0.0398], ["Si", 0.8709, 0.1288, 0.0378], ["Si", 0.6085, 0.8638, 0.048], ["Si", 0.865, 0.6263, 0.0452], ["Si", 0.0226, 0.2344, 0.9983], ["Si", 0.2283, 0.0267, 0.0033], ["Si", 0.9615, 0.7736, 0.0046], ["Si", 0.2553, 0.4816, 0.9932], ["Si", 0.4562, 0.2686, 0.9967], ["Si", 0.8007, 0.0081, 0.9816], ["Si", 0.5208, 0.7338, 0.9992], ["Si", 0.7163, 0.523, 0.006], ["Nb", 0.0059, 0.3537, 0.7304], ["O", 0.6164, 0.1411, 0.7042], ["O", 0.4808, 0.7266, 0.8578], ["O", 0.9792, 0.4672, 0.4608], ["Nb", 0.7619, 0.4584, 0.9077], ["Nb", 0.5679, 0.0709, 0.52], ["O", 0.1361, 0.3854, 0.6071], ["O", 0.7849, 0.3735, 0.8061], ["O", 0.0473, 0.4411, 0.7777], ["Nb", 0.2141, 0.3231, 0.6594], ["O", 0.3112, 0.9889, 0.9644], ["Nb", 0.4503, 0.0804, 0.8405], ["O", 0.6961, 0.4713, 0.4766], ["O", 0.9854, 0.2768, 0.951], ["N", 0.3603, 0.3764, 0.6298], ["O", 0.6713, 0.8833, 0.7319], ["O", 0.8109, 0.2437, 0.4566], ["O", 0.1752, 0.5241, 0.9521], ["Nb", 0.3841, 0.3474, 0.4959], ["O", 0.1157, 0.1314, 0.4274], ["Hf", 0.2718, 0.9931, 0.6632], ["O", 0.8573, 0.1016, 0.8563], ["O", 0.271, 0.7747, 0.8212], ["O", 0.1101, 0.9834, 0.6967], ["O", 0.6148, 0.4057, 0.7366], ["O", 0.8395, 0.4069, 0.7226], ["O", 0.2506, 0.4365, 0.5217], ["O", 0.573, 0.1521, 0.5724], ["O", 0.9293, 0.8427, 0.7611], ["Nb", 0.0696, 0.6255, 0.9172], ["O", 0.1354, 0.9208, 0.6163], ["O", 0.859, 0.8723, 0.9893], ["O", 0.3672, 0.5056, 0.8779], ["O", 0.3079, 0.6081, 0.592], ["O", 0.1458, 0.1606, 0.6524], ["Nb", 0.452, 0.3698, 0.861], ["O", 0.0602, 0.0749, 0.8022], ["N", 0.7284, 0.0209, 0.5118], ["O", 0.2956, 0.0253, 0.8166], ["N", 0.0499, 0.3, 0.8524], ["O", 0.5068, 0.2222, 0.4945], ["O", 0.4409, 0.7494, 0.7673], ["O", 0.9029, 0.8451, 0.5592], ["Nb", 0.6154, 0.0439, 0.7527], ["O", 0.4478, 0.4115, 0.8044], ["O", 0.8864, 0.5878, 0.812], ["Nb", 0.8453, 0.3872, 0.487], ["O", 0.4779, 0.9822, 0.4644], ["O", 0.5976, 0.4101, 0.8928], ["O", 0.6218, 0.6268, 0.9877], ["O", 0.8748, 0.7936, 0.6601], ["O", 0.2182, 0.7337, 0.9073], ["Nb", 0.0331, 0.9879, 0.7523], ["Hf", 0.7011, 0.2954, 0.6917], ["O", 0.4656, 0.9439, 0.5398], ["O", 0.4924, 0.183, 0.9581], ["Hf", 0.4863, 0.9956, 0.948], ["O", 0.4809, 0.9897, 0.8869], ["N", 0.7429, 0.1169, 0.7798], ["O", 0.3398, 0.8391, 0.6385], ["O", 0.8861, 1.0, 0.7086], ["Nb", 0.3771, 0.3002, 0.7633], ["O", 0.1521, 0.5643, 0.8543], ["O", 0.1019, 0.0972, 0.8891], ["Nb", 0.3061, 0.675, 0.8635], ["O", 0.8651, 0.2355, 0.6691], ["O", 0.1652, 0.8832, 0.7625], ["O", 0.9762, 0.7612, 0.8813], ["O", 0.0266, 0.1801, 0.7311], ["O", 0.4738, 0.1635, 0.7733], ["O", 0.4857, 0.8117, 0.9593], ["O", 0.6564, 0.9968, 0.9736], ["O", 0.2832, 0.283, 0.4555], ["O", 0.2303, 0.2635, 0.7861], ["Nb", 0.8504, 0.9046, 0.5014], ["Nb", 0.1646, 0.1712, 0.8386], ["O", 0.9696, 0.9758, 0.4644], ["Nb", 0.3379, 0.8905, 0.7727], ["Nb", 0.7551, 0.2113, 0.8291], ["Nb", 0.4789, 0.2445, 0.6116], ["O", 0.9205, 0.0178, 0.6241], ["N", 0.1062, 0.4207, 0.6912], ["Nb", 0.2372, 0.7687, 0.5979], ["O", 0.134, 0.6257, 0.4317], ["N", 0.517, 0.9478, 0.7991], ["Nb", 0.731, 0.5004, 0.7656], ["O", 0.8727, 0.3577, 0.538], ["O", 0.3606, 0.3782, 0.9808], ["O", 0.2534, 0.813, 0.5441], ["O", 0.8693, 0.0633, 0.94], ["O", 0.8153, 0.3004, 0.888], ["N", 0.7822, 0.7898, 0.4683], ["O", 0.0017, 0.6988, 0.9628], ["Nb", 0.843, 0.6967, 0.8549], ["O", 0.6298, 0.1182, 0.4263], ["O", 0.239, 0.034, 0.498], ["Nb", 0.022, 0.4661, 0.8365], ["Nb", 0.9501, 0.172, 0.9041], ["O", 0.7242, 0.6249, 0.8898], ["Nb", 0.3334, 0.9088, 0.4995], ["Nb", 0.973, 0.103, 0.6695], ["O", 0.6104, 0.3164, 0.6407], ["Nb", 0.5662, 0.7672, 0.811], ["O", 0.1217, 0.1239, 0.989], ["O", 0.3355, 0.3107, 0.7089], ["O", 0.3575, 0.9658, 0.7199], ["O", 0.3907, 0.1191, 0.6383], ["O", 0.5876, 0.2066, 0.8462], ["O", 0.4106, 0.3253, 0.5586], ["Nb", 0.9687, 0.846, 0.6115], ["O", 0.7779, 0.461, 0.964], ["O", 0.7821, 0.6469, 0.7315], ["N", 0.9392, 0.5215, 0.8901], ["O", 0.7326, 0.8095, 0.8291], ["Nb", 0.8218, 0.8089, 0.7171], ["O", 0.4635, 0.476, 0.4685], ["O", 0.6284, 0.6039, 0.7954], ["N", 0.3446, 0.2243, 0.8604], ["Nb", 0.2743, 0.4435, 0.5804], ["O", 0.6084, 0.6452, 0.432], ["O", 0.0746, 0.7038, 0.6074], ["O", 0.296, 0.7937, 0.4563]]}, "structure_after_r2scan": {"lattice_angstrom": [[10.88, 0.0, 0.0], [0.0, 10.88, 0.0], [0.0, 0.0, 32.531]], "sites_fractional": [["Si", 0.0276, 0.0197, 0.4192], ["Si", 0.2282, 0.2302, 0.416], ["Si", 0.0328, 0.5285, 0.418], ["Si", 0.2444, 0.7229, 0.4137], ["Si", 0.5259, 0.0216, 0.4173], ["Si", 0.7452, 0.215, 0.4134], ["Si", 0.5945, 0.5015, 0.4392], ["Si", 0.7284, 0.7366, 0.4195], ["Si", 0.1271, 0.3785, 0.3761], ["Si", 0.3763, 0.1245, 0.3775], ["Si", 0.131, 0.8732, 0.3772], ["Si", 0.3834, 0.612, 0.3745], ["Si", 0.6341, 0.3766, 0.3803], ["Si", 0.8852, 0.1127, 0.3731], ["Si", 0.6243, 0.8738, 0.3761], ["Si", 0.877, 0.6288, 0.3793], ["Si", 0.0014, 0.2523, 0.3342], ["Si", 0.2525, 0.9999, 0.3347], ["Si", 0.9997, 0.7527, 0.3354], ["Si", 0.2519, 0.4997, 0.3334], ["Si", 0.501, 0.2548, 0.3367], ["Si", 0.7494, 0.9959, 0.3335], ["Si", 0.4982, 0.7481, 0.3346], ["Si", 0.7542, 0.5017, 0.3361], ["Si", 0.125, 0.125, 0.2926], ["Si", 0.375, 0.375, 0.2926], ["Si", 0.125, 0.625, 0.2926], ["Si", 0.375, 0.875, 0.2926], ["Si", 0.625, 0.125, 0.2926], ["Si", 0.875, 0.375, 0.2926], ["Si", 0.625, 0.625, 0.2926], ["Si", 0.875, 0.875, 0.2926], ["Si", 0.0, 0.0, 0.2508], ["Si", 0.25, 0.25, 0.2508], ["Si", 0.0, 0.5, 0.2508], ["Si", 0.25, 0.75, 0.2508], ["Si", 0.5, 0.0, 0.2508], ["Si", 0.75, 0.25, 0.2508], ["Si", 0.5, 0.5, 0.2508], ["Si", 0.75, 0.75, 0.2508], ["Si", 0.125, 0.375, 0.209], ["Si", 0.375, 0.125, 0.209], ["Si", 0.125, 0.875, 0.209], ["Si", 0.375, 0.625, 0.209], ["Si", 0.625, 0.375, 0.209], ["Si", 0.875, 0.125, 0.209], ["Si", 0.625, 0.875, 0.209], ["Si", 0.875, 0.625, 0.209], ["Si", 0.0, 0.25, 0.1672], ["Si", 0.25, 0.0, 0.1672], ["Si", 0.0, 0.75, 0.1672], ["Si", 0.25, 0.5, 0.1672], ["Si", 0.5, 0.25, 0.1672], ["Si", 0.75, 0.0, 0.1672], ["Si", 0.5, 0.75, 0.1672], ["Si", 0.75, 0.5, 0.1672], ["Si", 0.125, 0.125, 0.1254], ["Si", 0.375, 0.375, 0.1254], ["Si", 0.125, 0.625, 0.1254], ["Si", 0.375, 0.875, 0.1254], ["Si", 0.625, 0.125, 0.1254], ["Si", 0.875, 0.375, 0.1254], ["Si", 0.625, 0.625, 0.1254], ["Si", 0.875, 0.875, 0.1254], ["Si", 0.9996, 0.0007, 0.082], ["Si", 0.245, 0.2556, 0.0856], ["Si", 0.0015, 0.4981, 0.0834], ["Si", 0.2518, 0.7477, 0.0814], ["Si", 0.4993, 0.0022, 0.0845], ["Si", 0.7497, 0.2473, 0.0808], ["Si", 0.4954, 0.5017, 0.0823], ["Si", 0.7505, 0.7511, 0.0861], ["Si", 0.1275, 0.3779, 0.0401], ["Si", 0.3705, 0.1314, 0.0466], ["Si", 0.1272, 0.8747, 0.0403], ["Si", 0.3752, 0.6262, 0.0363], ["Si", 0.6144, 0.3689, 0.0409], ["Si", 0.8773, 0.1241, 0.0366], ["Si", 0.62, 0.868, 0.0469], ["Si", 0.8718, 0.624, 0.0451], ["Si", 0.0342, 0.2289, 0.9985], ["Si", 0.2411, 0.0233, 0.0031], ["Si", 0.9739, 0.7664, 0.0042], ["Si", 0.2671, 0.4758, 0.9955], ["Si", 0.4658, 0.2638, 0.9994], ["Si", 0.8204, 0.0001, 0.9794], ["Si", 0.5318, 0.7339, 0.9993], ["Si", 0.7232, 0.5208, 0.0066], ["Nb", 0.0721, 0.3289, 0.7404], ["O", 0.6635, 0.1362, 0.7072], ["O", 0.5032, 0.7098, 0.8569], ["O", 0.9859, 0.4716, 0.4619], ["Nb", 0.7808, 0.4454, 0.9094], ["Nb", 0.5739, 0.0689, 0.5215], ["O", 0.181, 0.3772, 0.6117], ["O", 0.8481, 0.3668, 0.8111], ["O", 0.0939, 0.4463, 0.7832], ["Nb", 0.267, 0.3118, 0.6611], ["O", 0.3261, 0.9859, 0.9648], ["Nb", 0.4892, 0.0714, 0.8365], ["O", 0.7027, 0.4771, 0.4736], ["O", 0.0029, 0.2743, 0.9509], ["N", 0.4057, 0.3954, 0.6346], ["O", 0.7066, 0.8763, 0.7303], ["O", 0.8166, 0.2463, 0.4568], ["O", 0.1933, 0.5149, 0.9528], ["Nb", 0.3959, 0.3515, 0.4976], ["O", 0.1202, 0.134, 0.4291], ["Hf", 0.3182, 0.0079, 0.6697], ["O", 0.888, 0.0908, 0.8592], ["O", 0.2958, 0.7542, 0.819], ["O", 0.1491, 0.9657, 0.6917], ["O", 0.6778, 0.4042, 0.7366], ["O", 0.9043, 0.3754, 0.7295], ["O", 0.271, 0.4355, 0.5281], ["O", 0.5887, 0.1534, 0.5739], ["O", 0.9644, 0.826, 0.7572], ["Nb", 0.0918, 0.6173, 0.9174], ["O", 0.1254, 0.9135, 0.5875], ["O", 0.8694, 0.8607, 0.9873], ["O", 0.3975, 0.4925, 0.8728], ["O", 0.3233, 0.6198, 0.5982], ["O", 0.1842, 0.1511, 0.6526], ["Nb", 0.4863, 0.3602, 0.8551], ["O", 0.0899, 0.0478, 0.8008], ["N", 0.7301, 0.0136, 0.5103], ["O", 0.3277, 0.0061, 0.8152], ["N", 0.0774, 0.2779, 0.8508], ["O", 0.5075, 0.2192, 0.4963], ["O", 0.4756, 0.7315, 0.7653], ["O", 0.8964, 0.8215, 0.5542], ["Nb", 0.6512, 0.0346, 0.7555], ["O", 0.4808, 0.4033, 0.798], ["O", 0.9199, 0.5876, 0.8117], ["Nb", 0.8489, 0.3919, 0.487], ["O", 0.4878, 0.9816, 0.4644], ["O", 0.6208, 0.3968, 0.8946], ["O", 0.6301, 0.6239, 0.9875], ["O", 0.8873, 0.7864, 0.6561], ["O", 0.2452, 0.722, 0.9073], ["Nb", 0.0689, 0.9679, 0.7495], ["Hf", 0.7518, 0.2863, 0.6945], ["O", 0.4704, 0.9452, 0.5405], ["O", 0.5066, 0.1782, 0.9615], ["Hf", 0.5038, 0.9939, 0.9479], ["O", 0.5098, 0.0027, 0.8872], ["N", 0.7822, 0.1051, 0.782], ["O", 0.3394, 0.8707, 0.6321], ["O", 0.924, 0.9824, 0.7055], ["Nb", 0.3957, 0.2787, 0.7674], ["O", 0.1709, 0.5487, 0.8584], ["O", 0.1379, 0.0836, 0.8891], ["Nb", 0.3232, 0.6576, 0.8625], ["O", 0.9053, 0.2236, 0.6656], ["O", 0.2049, 0.8668, 0.7578], ["O", 0.0017, 0.752, 0.8828], ["O", 0.0568, 0.1534, 0.7295], ["O", 0.5081, 0.1506, 0.7731], ["O", 0.5005, 0.8102, 0.9586], ["O", 0.6822, 0.9972, 0.9636], ["O", 0.2873, 0.2873, 0.4586], ["O", 0.2289, 0.2453, 0.7783], ["Nb", 0.8543, 0.8977, 0.499], ["Nb", 0.1964, 0.1429, 0.8373], ["O", 0.9731, 0.9739, 0.4633], ["Nb", 0.3741, 0.8705, 0.7724], ["Nb", 0.7943, 0.2057, 0.8302], ["Nb", 0.5223, 0.2639, 0.6132], ["O", 0.947, 0.0035, 0.624], ["N", 0.1611, 0.3937, 0.6979], ["Nb", 0.2439, 0.7813, 0.5935], ["O", 0.1374, 0.6296, 0.4311], ["N", 0.5469, 0.9294, 0.8007], ["Nb", 0.789, 0.501, 0.7659], ["O", 0.8645, 0.3676, 0.5387], ["O", 0.3699, 0.3713, 0.9829], ["O", 0.2815, 0.7842, 0.5385], ["O", 0.9088, 0.0508, 0.941], ["O", 0.8422, 0.2891, 0.8902], ["N", 0.7853, 0.7879, 0.4648], ["O", 0.0234, 0.691, 0.9636], ["Nb", 0.8687, 0.6851, 0.8564], ["O", 0.6354, 0.121, 0.4262], ["O", 0.2409, 0.0154, 0.4968], ["Nb", 0.0379, 0.4433, 0.8389], ["Nb", 0.9843, 0.1612, 0.9047], ["O", 0.7439, 0.6079, 0.8884], ["Nb", 0.3462, 0.8992, 0.497], ["Nb", 0.0102, 0.0925, 0.6675], ["O", 0.6575, 0.3183, 0.6432], ["Nb", 0.5939, 0.7512, 0.8119], ["O", 0.1359, 0.1216, 0.9884], ["O", 0.3845, 0.291, 0.712], ["O", 0.405, 0.9646, 0.7215], ["O", 0.4189, 0.1515, 0.6422], ["O", 0.6233, 0.2139, 0.8424], ["O", 0.4542, 0.3525, 0.5612], ["Nb", 0.9758, 0.8352, 0.6042], ["O", 0.7893, 0.4549, 0.966], ["O", 0.8268, 0.6322, 0.7286], ["N", 0.9593, 0.5134, 0.8919], ["O", 0.7606, 0.7986, 0.8313], ["Nb", 0.8522, 0.802, 0.7132], ["O", 0.4697, 0.4753, 0.4668], ["O", 0.673, 0.5906, 0.7951], ["N", 0.3703, 0.2263, 0.8462], ["Nb", 0.3119, 0.4547, 0.5858], ["O", 0.6086, 0.6461, 0.4288], ["O", 0.0912, 0.7026, 0.6106], ["O", 0.3118, 0.7903, 0.4522]]}, "definitions": "The barrier for holes is the channel's valence edge less the insulator's, and that for electrons is the insulator's conduction edge less the channel's. By our own rule, the glass's valence edge passes over one filled level for every 20 anions, which in oxides usually puts it 0.2 to 0.7 eV under the highest, and with nitrogen can put it further. Its conduction edge passes over up to as many empty levels that are spread over fewer than ten atoms.", "notes_on_the_results": {"why_null": "Most of this design's stacks have no gap, so charge can cross their interfaces and pin the line-up. The mean barriers are left null, as are those of each stack with no gap."}, "run_times": ["r²SCAN and HSE06 on the channel's crystal in our DFT code (8 atoms): 26 s on 16 vCPUs (Intel Xeon).", "melt, quench and vibrations of the glass with PET-MAD, 6 runs (100 atoms): 1,738 to 2,160 s each on 4 vCPUs (AMD EPYC).", "r²SCAN relaxation of the glass in our DFT code, 6 runs (100 atoms): 207 to 495 s each on 16 vCPUs (AMD EPYC, Intel Xeon).", "levels of the glass in our DFT code, once with HSE06 and twice with dielectric-dependent PBE0, 6 runs (100 atoms): 319 to 639 s each on 16 vCPUs (AMD EPYC, Intel Xeon).", "melt and quench of the insulator on the channel with PET-MAD, 10 runs (210 atoms): 904 to 1,670 s each on 16 vCPUs (AMD EPYC).", "r²SCAN relaxation of the stack in our DFT code, 10 runs (210 atoms): 156 to 419 s each on 16 vCPUs (AMD EPYC, Intel Xeon)."]}